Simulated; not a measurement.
{"formula": "HfRhIrSn", "space_group": "F-43m", "property": "plasma frequency and Fermi velocity", "method": {"name": "r²SCAN", "program": "The DFT code and BoltzTraP2 26.3.1", "known_error": "In our tests on 28 metals, its plasma frequencies missed the measured ones by 13% in the median and were mostly too high, most of all in the magnets Fe and FeSn, at 1.7 and 2.6 times the measured."}, "notes": ["BoltzTraP2 interpolated the bands from 396 irreducible k-points. The sums over the Fermi surface are at 300 K, without spin–orbit coupling, averaged over magnetic domains. The plasma frequency is Drude's, unscreened. All electrons are taken to have one mean free path λ, which isn't calculated. Correlations that make electrons heavier are left out.", "These are the figures of the magnetic order that is given, and can change much with that order.", "The remaining notes are on the crystal's structure and ground state.", "The magnetic orders were compared without spin–orbit coupling, which is strong on Rh, and can change which is lowest."], "caution": "The crystal's structure or ground state is in some doubt; see the notes after the results.", "values": {"plasma_frequency_eV": 2.16, "rms_fermi_velocity_1e5_m_per_s": 2.44, "resistivity_times_mean_free_path_1e-16_ohm_m2": 32.2}, "structure": {"cell": {"a": 6.478}, "sites": [["Hf", "4a", 0, 0, 0], ["Rh", "4c", 0.25, 0.25, 0.25], ["Ir", "4d", 0.75, 0.75, 0.75], ["Sn", "4b", 0.5, 0.5, 0.5]], "relaxed_in": "r²SCAN", "starting_structure": "a calculated one from the Alexandria database"}, "ground_state": {"method": "r²SCAN", "program": "dft", "energy_above_hull_meV_per_atom": 120, "magnetic_order": "antiferromagnetic"}, "notes_on_the_results": {"notes": ["On their own k-mesh, these sums have 0.51 states per eV and atom at the Fermi level.", "The remaining notes are on the crystal's structure and ground state.", "DFT often gives a metal weak moments that the real one lacks, so this one's may not be real."]}, "run_times": {"this_property": ["r²SCAN single point with band energies, 5 runs (8 atoms, 1,728 k-points, spin-polarised): from 46 s (bands at 58 k-points) to 2.0 min (bands at 320 k-points) on 16 vCPUs (Intel Xeon), summing to 6.4 min.", "BoltzTraP2, band interpolation and Boltzmann transport, 3 runs (8 atoms, 10 bands): from 5 s (58 irreducible k-points) to 5 s (396 irreducible k-points) on 4 vCPUs (AMD EPYC), summing to 15 s.", "Together these used 1.7 vCPU-hours."]}}